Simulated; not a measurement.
{"formula": "Hf2TiNi2Pd2As4", "space_group": "Pm", "property": "plasma frequency and Fermi velocity", "method": {"name": "r²SCAN", "program": "The DFT code and BoltzTraP2 26.3.1", "known_error": "In our tests on 28 metals, its plasma frequencies missed the measured ones by 13% in the median and were mostly too high, most of all in the magnets Fe and FeSn, at 1.7 and 2.6 times the measured."}, "notes": ["BoltzTraP2 interpolated the bands from 819 irreducible k-points. The sums over the Fermi surface are at 300 K, without spin–orbit coupling. The plasma frequency is Drude's, unscreened. All electrons are taken to have one mean free path λ, which isn't calculated. Correlations that make electrons heavier are left out."], "caution": "Some of these results are doubtful; see the notes after them.", "structure": {"cell": {"a": 6.424, "b": 3.792, "c": 7.429, "beta": 90.9}, "sites": [["Hf", "1a", 0, 0, 0], ["Hf", "1b", 0.0788, 0.5, 0.3765], ["Ti", "1a", 0.5131, 0, 0.8713], ["Ni", "1a", 0.9092, 0, 0.6259], ["Ni", "1b", 0.7046, 0.5, 0.1217], ["Pd", "1a", 0.4075, 0, 0.255], ["Pd", "1b", 0.1661, 0.5, 0.7464], ["As", "1a", 0.3213, 0, 0.5737], ["As", "1a", 0.7898, 0, 0.3177], ["As", "1b", 0.3104, 0.5, 0.0571], ["As", "1b", 0.769, 0.5, 0.7931]], "relaxed_in": "r²SCAN", "starting_structure": "a calculated one from the Open Quantum Materials Database"}, "values": {"plasma_frequency_eV": 0.88, "rms_fermi_velocity_1e5_m_per_s": 2.26, "resistivity_times_mean_free_path_1e-16_ohm_m2": 147, "lowest_plasma_frequency_eV": 0.56, "highest_plasma_frequency_eV": 1.18, "resistivity_times_mean_free_path_along_best_axis_1e-16_ohm_m2": 81.6, "resistivity_times_mean_free_path_along_worst_axis_1e-16_ohm_m2": 338}, "ground_state": {"method": "r²SCAN", "program": "dft", "energy_above_hull_meV_per_atom": 37, "magnetic_order": "none"}, "notes_on_the_results": {"notes": ["The plasma frequency is 1.18 eV along b, 0.80 at 19° from [101] and 0.56 at 22° from a, with a root mean square of 0.88. On their own k-mesh, these sums have 0.096 states per eV and atom at the Fermi level.", "The resistivity times λ is 81.6 × 10⁻¹⁶ Ω m² along b, 192 at 18° from the normal to the ab plane and 338 at 18° from a, with a harmonic mean of 147.", "In this method it has few carriers, whose number rests on a slight overlap of the bands, so these figures are only rough."]}, "run_times": {"this_property": ["r²SCAN single point with band energies, 5 runs (11 atoms, 240 k-points): from 39 s (bands at 320 k-points) to 70 s (bands at 819 k-points) on 16 vCPUs (Intel Xeon), summing to 4.2 min.", "BoltzTraP2, band interpolation and Boltzmann transport, 3 runs (11 atoms, 5 bands): from 3 s (120 irreducible k-points) to 4 s (819 irreducible k-points) on 4 vCPUs (AMD EPYC), summing to 11 s.", "Together these used 68 vCPU-minutes."]}}